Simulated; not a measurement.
{"formula": "LiHSeO3", "space_group": "P2_12_12_1", "property": "dielectric response", "method": {"name": "r²SCAN perturbation theory, at 0 K", "program": "dft"}, "notes": ["Harmonic stretches of bonds to H lie several per cent above the real ones.", "Any group that turns in the real crystal, and would add to the static permittivity, is held here in one orientation.", "The indices and the reflectance, at normal incidence, hold well below the gap and above the vibrations, and the polarisability is by Clausius and Mossotti's relation. A single permittivity is a mean over directions, and the single index and the reflectance follow from the mean electronic permittivity. The principal indices are listed lowest first, and the birefringence is their spread.", "Tensors have x along a and y in the plane of a and b, and a Born tensor is that of the atom at its site's listed position, with a row for each direction of the field. An element's sites are numbered in the structure's order.", "The listed frequencies are harmonic, at Γ and transverse, with each degenerate set given once. Stability away from Γ wasn't calculated.", "The static permittivity is for a cell that keeps its shape, so it leaves out any part from a piezoelectric strain.", "The remaining notes are on the crystal's structure and ground state.", "The gap in r²SCAN is typically 20 to 30% too narrow, by our tests."], "values": {"static_permittivity": 5.53, "electronic_permittivity": 2.66, "ionic_permittivity": 2.88, "refractive_index": 1.63, "principal_refractive_indices": [1.579, 1.649, 1.66], "birefringence": 0.08, "reflectance_below_the_gap": 0.057, "electronic_polarisability_Å3_per_formula_unit": 6.28, "static_permittivity_tensor": [[4.85, 0, 0], [0, 5.89, 0], [0, 0, 5.86]], "electronic_permittivity_tensor": [[2.49, 0, 0], [0, 2.75, 0], [0, 0, 2.72]], "born_charges_e": [{"site": "Li", "mean": 1.11, "tensor": [[1.02, 0.12, -0.02], [-0.05, 1.08, 0.15], [-0.04, -0.14, 1.23]]}, {"site": "H", "mean": 0.76, "tensor": [[1.17, 0.42, 0.37], [0.59, 0.57, 0.27], [0.57, 0.28, 0.54]]}, {"site": "Se", "mean": 2.35, "tensor": [[1.65, 0.33, 0.02], [0.32, 2.68, 0.01], [0.41, -0.03, 2.72]]}, {"site": "O1", "mean": -1.34, "tensor": [[-1.3, -0.15, 0.28], [-0.5, -1.12, 0.32], [0.88, 0.2, -1.61]]}, {"site": "O2", "mean": -1.43, "tensor": [[-1.17, -0.44, -0.08], [0.08, -2.21, -0.03], [-0.35, -0.04, -0.91]]}, {"site": "O3", "mean": -1.45, "tensor": [[-1.38, 0.08, 0.36], [0.02, -1.0, 0.23], [0.68, 0.07, -1.96]]}], "infrared_active_frequencies_cm-1": [57, 68, 75, 75, 100, 109, 117, 123, 146, 150, 156, 164, 239, 250, 290, 293, 310, 314, 317, 347, 361, 368, 412, 413, 420, 423, 435, 464, 465, 476, 498, 500, 539, 579, 586, 599, 789, 800, 818, 855, 856, 865, 884, 885, 926, 1347, 1347, 1348, 2864, 2911, 2936], "permittivity_that_each_adds": [0.11, 0.37, 0.17, 0.02, 0.0, 0.24, 0.01, 0.0, 0.07, 0.01, 0.12, 0.08, 0.0, 0.0, 0.15, 0.01, 0.05, 0.06, 0.01, 0.04, 0.0, 0.01, 0.05, 0.01, 0.01, 0.1, 0.05, 0.21, 0.18, 0.06, 0.0, 0.09, 0.01, 0.0, 0.17, 0.0, 0.14, 0.02, 0.0, 0.04, 0.03, 0.01, 0.03, 0.01, 0.0, 0.01, 0.0, 0.0, 0.04, 0.02, 0.02], "other_optical_frequencies_cm-1": [54, 60, 84, 101, 132, 261, 296, 343, 361, 430, 473, 488, 573, 788, 851, 871, 1346, 2862], "highest_polar_longitudinal_frequency_cm-1": 2966}, "structure": {"cell": {"a": 5.058, "b": 5.223, "c": 11.191}, "sites": [["Li", "4a", 0.0067, 0.0666, 0.1671], ["H", "4a", 0.0174, 0.0626, 0.5803], ["Se", "4a", 0.1182, 0.4845, 0.6027], ["O", "4a", 0.1424, 0.4135, 0.1929], ["O", "4a", 0.1808, 0.1437, 0.6155], ["O", "4a", 0.2366, 0.5422, 0.4658]], "relaxed_in": "r²SCAN", "starting_structure": "a calculated one from the Materials Project"}, "ground_state": {"method": "r²SCAN", "program": "dft", "energy_above_hull_meV_per_atom": 0, "magnetic_order": "none"}, "notes_on_the_results": {"notes": ["Of the 2.88 that the ions add to the mean permittivity, 0.37 comes from the vibration at 68 cm⁻¹ (kinetic energy 53% O and 41% Se) and 0.24 from that at 109 cm⁻¹ (72% O and 22% Se). The lowest vibration that adds 0.1 or more is at 57 cm⁻¹ (61% Se and 35% O), and adds 0.11. The polar vibrations' mean frequency, weighted by what each adds and taken over inverse squares, is 124 cm⁻¹.", "The lowest optical vibration's kinetic energy is 56% Se and 41% O, and the highest one's 93% H."], "on_the_method": {"known_error": "In our tests against measurements, in r²SCAN, electronic permittivities of main-group and closed-shell compounds were typically 4% too high (65 crystals), and static ones under 20 were 4% off (85, mostly measured at room temperature), but no tested crystal was molecular or hydrogen-bonded."}}, "run_times": {"this_property": ["r²SCAN DFPT Γ-point phonons, permittivity and Born charges with their ground state (24 atoms, 32 k-points, further k-points of its own for the field's response): 65 s on 16 vCPUs (Intel Xeon)."]}}